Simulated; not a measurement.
{"formula": "WCo3", "space_group": "Pmmn", "property": "surface energy and work function", "of": {"face": "(1 0 0)", "termination": "WCo3, with WCo3 at 2.06 Å beneath it as cut"}, "method": {"name": "r²SCAN on a slab", "program": "dft", "known_error": "In our r²SCAN tests on four faces of Fe and Ni, work functions were 0.25 to 1.0 eV too low, and Fe's mean surface energy matched measurement; other magnets' are untested."}, "notes": ["The slab was started in the crystal's magnetic order, and no other was tried at the face.", "The surface stress is rough: in our test on one face of a metal, it went from 0.8 to 1.9 N/m with the mesh and the thickness.", "The moments are sizes, for each element's outermost atoms, however deep those lie. Each is within a sphere whose radius is about 0.4 of its atom's shortest bond, so a change in that bond at the face changes the value by that alone.", "The cut breaks 26.7 Co–Co (2.52 to 2.53 Å) and 26.7 W–Co (2.54 to 2.56 Å) bonds per nm², for the two new faces together.", "The slab is bare and stoichiometric. A learned potential (PET-OMat) chose its cut and starting positions, from which r²SCAN relaxed it. A reconstruction may have been missed, and no other thickness was tried.", "The values leave out spin–orbit coupling.", "The remaining notes are on the crystal's structure and ground state.", "r²SCAN puts the magnetic metals Cr, Fe and Co too low in energy beside many of their compounds, so one that has been made can seem unstable, most of all where that element is among its competing phases.", "r²SCAN can give a metal moments that are too large, or that the real one lacks, and can choose the wrong order."], "values": {"surface_energy_J_per_m2": 2.74, "work_function_eV": 4.84, "tensile_surface_stress_averaged_over_directions_N_per_m": 2.3, "outer_atoms_move_out_from_slab_middle_A": {"W": -0.15, "Co": 0.01}, "moment_within_spheres_of_topmost_atoms_μB": {"Co": 1.53}, "their_moment_within_spheres_in_the_crystal_μB": {"Co": {"least": 1.12, "greatest": 1.5}}}, "structure": {"origin_choice": 2, "cell": {"a": 4.128, "b": 5.124, "c": 4.39}, "sites": [["W", "2a", 0.25, 0.25, 0.1619], ["Co", "2b", 0.25, 0.75, 0.1828], ["Co", "4e", 0.25, -0.0024, 0.6645]], "relaxed_in": "r²SCAN", "starting_structure": "a calculated one from the Alexandria database", "slab": {"atoms": 48, "thickness_A": 12.4, "surface_cell": {"a": 5.12, "b": 8.78, "gamma": 90.0}}}, "ground_state": {"method": "r²SCAN", "program": "dft", "energy_above_hull_meV_per_atom": 105, "magnetic_order": "antiferromagnetic"}, "notes_on_the_results": {"notes": ["The remaining notes are on the crystal's structure and ground state.", "Another structure of this formula, a measured one (COD 1524836) in space group P6_3/mmc, lies 17 meV per atom below the crystal."]}, "run_times": {"this_property": ["The learned potential PET-OMat, first guess at the structure, which DFT may not use (16 atoms): 7 s on 4 vCPUs (AMD EPYC).", "The learned potential PET-OMat, screening and relaxations of candidate slabs, 3 runs (at most 96 atoms): from 26 s (1 face) to 2.0 min (12 faces) on 16 vCPUs (AMD EPYC), summing to 3.4 min.", "r²SCAN relaxation in a fixed cell, 4 runs (spin-polarised, cell with vacuum): from 65 s (32 atoms, 72 k-points, 5 steps) to 4.2 min (48 atoms, 45 k-points, 6 steps) on 16 vCPUs (AMD EPYC), summing to 10 min.", "r²SCAN single point, 7 runs (spin-polarised): from 34 s (16 atoms, 1,232 k-points) to 6.0 min (48 atoms, 98 k-points, cell with vacuum) on 16 vCPUs, summing to 15 min.", "Together these used 7.7 vCPU-hours.", "These runs were for 4 cuts of its faces together."]}}